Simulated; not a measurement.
{"formula": "ZrMnP", "space_group": "Pnma", "property": "vacancy", "of": {"defect": "Zr vacancy", "charge": 0}, "method": {"name": "r²SCAN supercell, relaxed in a fixed cell", "program": "dft", "known_error": "In 25 pure metals the vacancy's energy was 0.3 eV from the measured one on average and up to 1.1 eV off; no alloy or metallic compound was checked, and of magnetic compounds only two oxides, whose O vacancies were 0.3 and 0.9 eV too high."}, "notes": ["It is in a ferromagnetic supercell of 48 atoms that repeats every 9.7 Å.", "In the compound the chemical potential of Zr is at most its element's, and wherever it is lower, the vacancy costs less by as much.", "The remaining notes are on the crystal's structure and ground state.", "r²SCAN can give a metal moments that are too large, or that the real one lacks, and can choose the wrong order."], "caution": "The crystal's structure or ground state is in some doubt; see the notes after the results.", "values": {"formation_energy_with_its_atom_put_in_its_element_eV": 3.16, "the_same_with_no_atom_moved_eV": 3.27, "element_as": "ω-Zr (space group P6/mmm, lower in r²SCAN than its usual form)", "change_of_net_moment_muB": 2.9}, "structure": {"cell": {"a": 6.451, "b": 3.631, "c": 7.586}, "sites": [["Zr", "4c", 0.033, 0.25, 0.1761], ["Mn", "4c", 0.1346, 0.25, 0.5598], ["P", "4c", 0.2652, 0.25, 0.8721]], "relaxed_in": "r²SCAN", "starting_structure": "a calculated one from the Materials Project"}, "ground_state": {"method": "r²SCAN", "program": "dft", "energy_above_hull_meV_per_atom": 0, "magnetic_order": "ferromagnetic", "kind_of_order_is_decided_in_this_method": false}, "notes_on_the_results": {"notes": ["Relaxing moves the nearest atoms: 5 P by 0.03 Å inwards on average; 6 Mn by 0.02 Å inwards on average.", "A learned potential (PET-OMat) gave DFT its first guess, and found no other low minimum by pushing the atoms around this vacancy.", "The remaining notes are on the crystal's structure and ground state.", "Learned potentials relaxed some other structures of this formula and put them higher, and DFT didn't calculate them, so one may still be lower.", "The magnetic order is undecided, since the lowest states are too close to rank with confidence."]}, "run_times": {"this_property": ["The learned potential PET-OMat, relaxations of a supercell with a vacancy (47 atoms, 1 defect position): 23 s on 16 vCPUs (AMD EPYC).", "r²SCAN relaxation in a fixed cell, 2 runs (3×3×3 k-mesh, spin-polarised, 4 steps): 62 s (48 atoms) and 67 s (47 atoms) on 16 vCPUs (AMD EPYC).", "r²SCAN single point, 3 runs (spin-polarised): from 25 s (12 atoms, 864 k-points) to 4.3 min (47 atoms, 6×6×6 k-mesh) on 16 vCPUs (AMD EPYC), summing to 5.5 min.", "r²SCAN single point (12 atoms, 108 k-points, spin-polarised): 13 s on 4 vCPUs (AMD EPYC).", "Together these used 2.2 vCPU-hours.", "Its runs, timed or not, include those on the perfect crystal, but not any shared ones behind its element's energy."]}}